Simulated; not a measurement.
{"material": "amorphous Si₀.₉Sn₀.₁O₂ on monolayer MoSe₂", "family": "amorphous insulators on monolayer channels", "design": {"channel": "MoSe2", "host": "Si", "guest": "Sn", "share": 0.1, "nitrogen": 0}, "what": "one cell of amorphous Si₀.₉Sn₀.₁O₂", "formula": "Sn4O78Si35", "method": "Quenched from the melt with the learned potential PET-MAD, which also gave the vibrations, and relaxed with its cell in r²SCAN (our DFT code). The gap with vibrations is from one snapshot, so its difference from the gap at rest is noisy. A gap is at Γ. It passes over one filled level for every 20 anions, and up to as many empty ones that are spread over fewer than ten atoms. The optical permittivity is from r²SCAN in VASP.", "check_against_measurements": {"summary": "This method failed its check, against 20 barriers for holes by photoemission on MoS₂ and WS₂ of one or more layers. A change of insulator was 1.31 eV off (root mean square), where 0.5 was allowed and predicting no change gives 1.28. The values were 1.0 eV off, and the worst, one each of TiO₂ and ZnO, 2.5 eV. Three changes of channel on silica were 0.95 eV off, against 0.57. Six conduction edges by internal photoemission were from 0.4 eV too low to 1.4 eV too high. These figures are from before hydrogen was tethered to the anions in the melt. The channel's gap, which the barrier for electrons subtracts, is unchecked, as are the density, the permittivity and the bonds.", "properties": {}}, "caveats": ["By our own rule, a cell is partly crystallised if its cations' strongest Bragg peak is over half a perfect crystal's. Glassy ones have 0.15 to 0.4 of it, and some lie between.", "The hybrid's gaps of these glasses can miss those of real films by about 2 eV either way. Silica's is 9.9 eV against a measured 8.9 (Afanas'ev and Stesmans, 2000)."], "quench_ps": 13.8, "partly_crystallised": false, "density_g_cm3": 2.604, "optical_permittivity_zz": 2.266, "gap_ev": {"r2scan": 4.735, "hse06": 5.964, "dielectric_dependent_pbe0": 8.816, "dielectric_dependent_pbe0_with_vibrations": 9.832}, "cations": {"Si": {"anions_around": 4.0, "median_bond_angstrom": 1.622}, "Sn": {"anions_around": 4.25, "median_bond_angstrom": 1.939}}, "largest_force_left_ev_angstrom": 0.066, "structure_from_learned_potential": {"lattice_angstrom": [[12.061, 0.0, 0.0], [0.0, 12.061, 0.0], [0.0, 0.0, 12.061]], "sites_fractional": [["O", 0.2991, 0.976, 0.222], ["Si", 0.4404, 0.756, 0.066], ["O", 0.913, 0.9005, 0.0233], ["O", 0.7783, 0.006, 0.8793], ["Si", 0.1608, 0.0128, 0.8065], ["O", 0.9388, 0.5059, 0.1416], ["Sn", 0.731, 0.5511, 0.8229], ["O", 0.5809, 0.5432, 0.985], ["Si", 0.6022, 0.5749, 0.1157], ["O", 0.3782, 0.5323, 0.8831], ["O", 0.5779, 0.586, 0.7852], ["Si", 0.7725, 0.1602, 0.1744], ["O", 0.281, 0.8871, 0.4216], ["Si", 0.489, 0.6123, 0.463], ["O", 0.0291, 0.7511, 0.7721], ["O", 0.7368, 0.4999, 0.5612], ["Si", 0.3404, 0.4087, 0.8371], ["Si", 0.6812, 0.0275, 0.7894], ["O", 0.707, 0.9534, 0.6805], ["Sn", 0.2647, 0.2624, 0.496], ["O", 0.9924, 0.5244, 0.8118], ["O", 0.4899, 0.0821, 0.223], ["O", 0.4579, 0.526, 0.3619], ["O", 0.9354, 0.1168, 0.9683], ["O", 0.5081, 0.3005, 0.3117], ["Si", 0.9442, 0.3965, 0.8047], ["O", 0.4, 0.3196, 0.9159], ["O", 0.9614, 0.7824, 0.205], ["Si", 0.132, 0.2751, 0.1212], ["O", 0.9193, 0.9148, 0.6734], ["O", 0.6709, 0.1578, 0.7473], ["Si", 0.034, 0.4046, 0.4316], ["O", 0.423, 0.0963, 0.6909], ["O", 0.2155, 0.2361, 0.6478], ["O", 0.7983, 0.1317, 0.3037], ["O", 0.3684, 0.1316, 0.4831], ["O", 0.3832, 0.4079, 0.7134], ["Si", 0.8169, 0.3957, 0.5896], ["Sn", 0.9013, 0.6988, 0.4916], ["O", 0.2767, 0.962, 0.8502], ["O", 0.7612, 0.2742, 0.5814], ["O", 0.4844, 0.5387, 0.5756], ["Si", 0.9886, 0.8594, 0.3108], ["Si", 0.0276, 0.8841, 0.7439], ["O", 0.2174, 0.7729, 0.2505], ["Si", 0.9732, 0.7923, 0.0715], ["Si", 0.867, 0.0509, 0.3862], ["O", 0.8272, 0.4237, 0.7289], ["O", 0.9904, 0.0987, 0.3979], ["O", 0.474, 0.725, 0.9361], ["O", 0.0777, 0.1767, 0.1963], ["O", 0.9978, 0.302, 0.3536], ["Si", 0.8516, 0.0146, 0.9911], ["O", 0.1342, 0.9488, 0.6858], ["O", 0.1304, 0.3912, 0.1881], ["Si", 0.2232, 0.8974, 0.3008], ["Si", 0.5405, 0.4313, 0.3096], ["O", 0.877, 0.9312, 0.3259], ["O", 0.4012, 0.1124, 0.9771], ["O", 0.456, 0.2699, 0.1133], ["O", 0.9319, 0.4089, 0.5249], ["Si", 0.9285, 0.2455, 0.0025], ["Si", 0.193, 0.7161, 0.1323], ["O", 0.1526, 0.3909, 0.4873], ["Si", 0.5248, 0.2118, 0.21], ["Si", 0.4949, 0.598, 0.8945], ["O", 0.816, 0.0269, 0.5083], ["O", 0.314, 0.7107, 0.0739], ["O", 0.456, 0.8855, 0.1015], ["O", 0.4727, 0.8858, 0.3197], ["O", 0.5702, 0.9814, 0.8487], ["O", 0.2119, 0.3682, 0.8314], ["O", 0.6618, 0.4433, 0.3695], ["O", 0.9724, 0.6183, 0.612], ["Si", 0.4327, 0.9608, 0.2144], ["Si", 0.4605, 0.4088, 0.6062], ["O", 0.0335, 0.511, 0.3437], ["O", 0.1069, 0.7836, 0.0512], ["O", 0.776, 0.0487, 0.0982], ["O", 0.7903, 0.8071, 0.5386], ["O", 0.8526, 0.2519, 0.1139], ["Si", 0.8485, 0.5743, 0.0689], ["O", 0.7332, 0.599, 0.1364], ["Si", 0.959, 0.6396, 0.7437], ["Si", 0.1544, 0.2669, 0.7587], ["O", 0.6524, 0.2151, 0.174], ["Si", 0.7103, 0.5485, 0.4367], ["O", 0.2504, 0.2458, 0.0694], ["Si", 0.808, 0.9255, 0.598], ["O", 0.5812, 0.1359, 0.5494], ["O", 0.3974, 0.3566, 0.5035], ["O", 0.1365, 0.5984, 0.16], ["O", 0.8056, 0.5081, 0.9585], ["Si", 0.0654, 0.188, 0.3314], ["O", 0.0962, 0.9389, 0.2953], ["O", 0.0503, 0.9515, 0.8607], ["Si", 0.4127, 0.8611, 0.4393], ["O", 0.0146, 0.7825, 0.4172], ["O", 0.9062, 0.6864, 0.0226], ["O", 0.1535, 0.1467, 0.8241], ["O", 0.4655, 0.9423, 0.5328], ["Sn", 0.4196, 0.0347, 0.8383], ["O", 0.1897, 0.1865, 0.3747], ["O", 0.4241, 0.729, 0.4692], ["Si", 0.0576, 0.5024, 0.2101], ["O", 0.8865, 0.3241, 0.9013], ["O", 0.0281, 0.3153, 0.7412], ["Si", 0.3727, 0.2355, 0.0172], ["O", 0.5704, 0.3369, 0.6443], ["O", 0.0514, 0.2936, 0.0166], ["O", 0.5266, 0.6832, 0.1414], ["Si", 0.6433, 0.2231, 0.63], ["O", 0.8233, 0.6012, 0.39], ["O", 0.6187, 0.645, 0.4446], ["Si", 0.4573, 0.0764, 0.5618], ["O", 0.5597, 0.4691, 0.1825], ["O", 0.8277, 0.6661, 0.7682]]}, "structure_after_r2scan": {"lattice_angstrom": [[12.081, -0.064, 0.026], [-0.064, 11.658, 0.21], [0.026, 0.21, 12.254]], "sites_fractional": [["O", 0.2985, 0.9811, 0.2251], ["Si", 0.4383, 0.7646, 0.0629], ["O", 0.9173, 0.9176, 0.0317], ["O", 0.7576, 0.9734, 0.8887], ["Si", 0.1663, 0.0246, 0.8093], ["O", 0.9294, 0.5067, 0.1283], ["Sn", 0.741, 0.5629, 0.8037], ["O", 0.5546, 0.5402, 0.9927], ["Si", 0.593, 0.578, 0.1144], ["O", 0.378, 0.5612, 0.8543], ["O", 0.5891, 0.6092, 0.7932], ["Si", 0.7714, 0.16, 0.1741], ["O", 0.2748, 0.8784, 0.4184], ["Si", 0.4869, 0.6041, 0.4816], ["O", 0.0447, 0.7653, 0.7595], ["O", 0.749, 0.4996, 0.5666], ["Si", 0.3413, 0.4267, 0.8401], ["Si", 0.6746, 0.0072, 0.7893], ["O", 0.7074, 0.9308, 0.6866], ["Sn", 0.2649, 0.2581, 0.4926], ["O", 0.0058, 0.5368, 0.8121], ["O", 0.4954, 0.0833, 0.2213], ["O", 0.4558, 0.5146, 0.3851], ["O", 0.8938, 0.1282, 0.9403], ["O", 0.5016, 0.2966, 0.3147], ["Si", 0.9571, 0.4066, 0.8074], ["O", 0.339, 0.3711, 0.9613], ["O", 0.9616, 0.7754, 0.1998], ["Si", 0.1284, 0.2492, 0.129], ["O", 0.924, 0.9312, 0.6662], ["O", 0.6781, 0.1429, 0.7457], ["Si", 0.0377, 0.4016, 0.4217], ["O", 0.415, 0.102, 0.6796], ["O", 0.1876, 0.2253, 0.6295], ["O", 0.8002, 0.1201, 0.2987], ["O", 0.3798, 0.1381, 0.4701], ["O", 0.4364, 0.3786, 0.7621], ["Si", 0.832, 0.3926, 0.5925], ["Sn", 0.9084, 0.6865, 0.4892], ["O", 0.277, 0.9673, 0.8603], ["O", 0.7777, 0.2658, 0.5864], ["O", 0.4853, 0.5339, 0.5989], ["Si", 0.9887, 0.8485, 0.3057], ["Si", 0.0329, 0.903, 0.7359], ["O", 0.2173, 0.769, 0.2427], ["Si", 0.9729, 0.7986, 0.069], ["Si", 0.8595, 0.0351, 0.387], ["O", 0.8416, 0.4241, 0.7294], ["O", 0.983, 0.0792, 0.4108], ["O", 0.4783, 0.7428, 0.9367], ["O", 0.0692, 0.1567, 0.2121], ["O", 0.9955, 0.2888, 0.362], ["Si", 0.832, 0.0139, 0.9891], ["O", 0.1439, 0.9704, 0.6867], ["O", 0.111, 0.3776, 0.1721], ["Si", 0.2207, 0.8936, 0.2978], ["Si", 0.5395, 0.4299, 0.3221], ["O", 0.8739, 0.9123, 0.3305], ["O", 0.4054, 0.1576, 0.946], ["O", 0.4628, 0.2769, 0.109], ["O", 0.9427, 0.4129, 0.5214], ["Si", 0.9311, 0.2418, 0.0006], ["Si", 0.1917, 0.717, 0.1249], ["O", 0.1621, 0.3948, 0.464], ["Si", 0.5276, 0.2181, 0.2092], ["Si", 0.4963, 0.6137, 0.893], ["O", 0.7974, 0.0142, 0.5033], ["O", 0.3122, 0.7148, 0.0664], ["O", 0.4513, 0.896, 0.102], ["O", 0.4675, 0.8811, 0.3218], ["O", 0.5539, 0.9725, 0.8376], ["O", 0.2246, 0.3901, 0.7845], ["O", 0.6593, 0.4362, 0.3836], ["O", 0.9904, 0.6176, 0.6099], ["Si", 0.4311, 0.9619, 0.2169], ["Si", 0.4706, 0.3975, 0.6344], ["O", 0.0262, 0.5048, 0.3264], ["O", 0.1061, 0.7921, 0.0477], ["O", 0.76, 0.0506, 0.0953], ["O", 0.8022, 0.7912, 0.5494], ["O", 0.8621, 0.2472, 0.1146], ["Si", 0.8393, 0.5802, 0.057], ["O", 0.7253, 0.6034, 0.1242], ["Si", 0.9751, 0.6507, 0.7356], ["Si", 0.1591, 0.2755, 0.7434], ["O", 0.6578, 0.2288, 0.1816], ["Si", 0.7095, 0.5459, 0.444], ["O", 0.2554, 0.2196, 0.1027], ["Si", 0.8075, 0.9159, 0.6008], ["O", 0.5881, 0.1284, 0.551], ["O", 0.3856, 0.3514, 0.5494], ["O", 0.1337, 0.5933, 0.1468], ["O", 0.7911, 0.5206, 0.948], ["Si", 0.061, 0.1705, 0.3438], ["O", 0.0939, 0.9353, 0.29], ["O", 0.0482, 0.9664, 0.8539], ["Si", 0.4063, 0.8562, 0.4405], ["O", 0.0228, 0.7648, 0.4072], ["O", 0.9018, 0.6974, 0.0138], ["O", 0.1744, 0.1624, 0.8255], ["O", 0.459, 0.939, 0.5312], ["Sn", 0.4145, 0.0502, 0.8312], ["O", 0.1852, 0.1695, 0.385], ["O", 0.4186, 0.7216, 0.4792], ["Si", 0.0476, 0.4965, 0.1947], ["O", 0.9122, 0.3521, 0.92], ["O", 0.0301, 0.3175, 0.7443], ["Si", 0.3627, 0.2524, 0.0278], ["O", 0.5894, 0.332, 0.6394], ["O", 0.0627, 0.2409, 0.0157], ["O", 0.522, 0.6909, 0.1408], ["Si", 0.6561, 0.2131, 0.6291], ["O", 0.8187, 0.6017, 0.3879], ["O", 0.6158, 0.6407, 0.4583], ["Si", 0.4593, 0.077, 0.5562], ["O", 0.5582, 0.4769, 0.1988], ["O", 0.8442, 0.68, 0.7561]]}, "run_times": ["r²SCAN and HSE06 on the channel in our DFT code, 2 runs (3 to 12 atoms): 10 to 58 s each on 16 vCPUs (AMD EPYC).", "melt, quench and vibrations of the glass with PET-MAD, 6 runs (117 atoms): 1,488 to 1,783 s each on 4 vCPUs (Intel Xeon).", "r²SCAN relaxation of the glass in our DFT code, 6 runs (117 atoms): 205 to 580 s each on 16 vCPUs (AMD EPYC, Intel Xeon).", "levels of the glass in our DFT code, once with HSE06 and twice with dielectric-dependent PBE0, 6 runs (117 atoms): 222 to 464 s each on 16 vCPUs (AMD EPYC).", "melt and quench of the film with PET-MAD, 16 runs (150 atoms): 1,483 to 2,950 s each on 4 vCPUs (AMD EPYC, Intel Xeon).", "relaxation of the sheet on the film with PET-MAD and D3, 16 runs (186 atoms): 388 to 868 s each on 4 vCPUs (AMD EPYC, Intel Xeon).", "r²SCAN+rVV10 relaxation of the stack in our DFT code, 16 runs (186 atoms): 90 to 1,015 s each on 16 vCPUs (AMD EPYC, Intel Xeon)."]}